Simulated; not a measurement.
{"formula": "YAgOTe", "space_group": "P4/nmm", "property": "band gap", "method": {"name": "HSE06, without phonons or spin–orbit coupling, but for the values that name the coupling", "program": "dft", "known_error": "In our tests on 80 compounds of Cu or Ag, HSE06 missed the measured gap by 0.35 eV on average, and was usually too narrow."}, "notes": ["HSE06's band edges were sought on its k-mesh, at points where the ground state's bands lie at or near their edges, and where its own levels pointed to a narrower gap. So a place that symmetry doesn't fix is usually taken from those bands, and is only rough.", "The change that spin–orbit coupling makes to the gap is from HSE06 made self-consistent with it.", "Coordinates of k are in the reciprocal axes of the conventional cell."], "structure": {"origin_choice": 2, "cell": {"a": 4.04, "c": 10.012}, "sites": [["Ag", "2a", 0.75, 0.25, 0], ["Y", "2c", 0.25, 0.25, 0.3954], ["O", "2b", 0.75, 0.25, 0.5], ["Te", "2c", 0.25, 0.25, 0.7903]], "relaxed_in": "r²SCAN", "starting_structure": "a calculated one from the Alexandria database"}, "values": {"band_gap_eV": 2.1, "gap_type": "indirect", "valence_top_at": "near k = (0.28, 0, 0)", "conduction_bottom_at": "Γ", "least_direct_gap_eV": 2.17, "least_direct_gap_at": "Γ", "band_gap_with_spin_orbit_eV": 1.92, "gap_type_with_spin_orbit": "direct, or nearly so", "least_direct_gap_with_spin_orbit_eV": 1.92}, "ground_state": {"method": "r²SCAN", "program": "dft", "energy_above_hull_meV_per_atom": 36, "band_gap_eV": 1.78, "band_gap_with_spin_orbit_eV": 1.62, "magnetic_order": "none"}, "run_times": {"this_property": ["HSE06 single point with band energies, 2 runs (8 atoms): 14 s (32 k-points, bands at 1 k-point) and 20 s (64 k-points, bands at 2 k-points) on 16 vCPUs (AMD EPYC).", "HSE06+SOC single point with band energies (8 atoms, 32 k-points, bands at 1 k-point): 88 s on 16 vCPUs (AMD EPYC).", "Together these used 33 vCPU-minutes."]}}